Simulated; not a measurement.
{"formula": "Zr6Ni16Ga7", "space_group": "Fm-3m", "property": "electric field gradients and quadrupole couplings", "method": {"name": "r²SCAN", "program": "our DFT code", "known_error": "In our tests on 74 crystals, 83 quadrupole couplings of various elements lay typically 10% from the measured ones, and within 25% four times in five, though small ones can be far off."}, "notes": ["The gradients are for atoms at rest. Vzz is the tensor's principal value of largest size. A coupling is the size of eQVzz/h, for the isotope's tabulated quadrupole moment Q (Stone, IAEA, INDC(NDS)-0833, 2021). A site's number counts its element's sites in the structure's order."], "caution": "Some of these results are doubtful; see the notes after them.", "structure": {"cell": {"a": 11.601}, "sites": [["Zr", "24e", 0.291, 0, 0], ["Ni", "32f", 0.1206, 0.1206, 0.1206], ["Ni", "32f", 0.3306, 0.3306, 0.3306], ["Ga", "4a", 0, 0, 0], ["Ga", "24d", 0, 0.25, 0.25]], "relaxed_in": "r²SCAN", "starting_structure": "a guess, made by putting other elements into another crystal's structure, and relaxing or resizing it with learned potentials"}, "values": {"sites": {"Zr": {"Vzz_1e21_V_per_m2": 4.85, "asymmetry": 0.0, "isotope": "91Zr", "quadrupole_coupling_size_MHz": 20.6, "highest_NQR_line_MHz": 6.19}, "Ni1": {"Vzz_1e21_V_per_m2": null}, "Ni2": {"Vzz_1e21_V_per_m2": 1.21, "asymmetry": 0.0, "isotope": "61Ni", "quadrupole_coupling_size_MHz": 4.73, "highest_NQR_line_MHz": 2.36}, "Ga1": {"Vzz_1e21_V_per_m2": 0.0}, "Ga2": {"Vzz_1e21_V_per_m2": -3.4, "asymmetry": 0.8, "Vzz_axis": "along ⟨100⟩", "isotope": "69Ga", "quadrupole_coupling_size_MHz": 14.1, "highest_NQR_line_MHz": 7.73}}}, "ground_state": {"method": "r²SCAN", "program": "our DFT code", "energy_above_hull_meV_per_atom": 0, "magnetic_order": "none"}, "notes_on_the_results": {"notes": ["In 10²¹ V/m², Vzz comes out as −0.23 (asymmetry 0.00) at Ni1. That isn't given as a value, since it changes much with the k-points.", "By Löwdin's projections, Ga2's p orbital along the axis of Vzz holds 0.96 electrons, and the two across it 0.95 each on average. These counts move charge from anions to cations, so they compare only between sites with like neighbours, and to about 0.03 electron. In our tests an imbalance of under 0.2 electron followed the gradient poorly.", "The gradient at Ni2 is less sure than the known error says. In our repeats of gradients over 0.3 × 10²¹ V/m² that passed our other checks, our DFT code's and VASP's sizes differed by over a quarter at 17 of 48 sites of Ni and 12 of 44 of Ir, against 4% of all others.", "At Zr and Ni2, a coarser mesh of k-points may change the gradient by up to a quarter, or by 0.04 × 10²¹ V/m² where it is small."]}, "run_times": {"this_property": ["Our DFT code, r²SCAN single point with electric field gradients (29 atoms, 7×7×7 k-mesh): 20 s on 16 vCPUs (Intel Xeon).", "Our DFT code, r²SCAN single point with electric field gradients (29 atoms, 5×5×5 k-mesh): 44 s on 4 vCPUs (Intel Xeon).", "Our DFT code, r²SCAN single point (29 atoms, 6×6×6 k-mesh): 1.7 min on 4 vCPUs (Intel Xeon).", "Together these used 15 vCPU-minutes."]}}